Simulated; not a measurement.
{"material": "amorphous SiO₂/largely crystalline HfO₂ with an oxide layer of 75% Li and 25% Eu", "family": "dipole layers between amorphous silica and largely crystalline hafnia", "design": {"dopant": "Li", "codopant": "Eu", "share": 25}, "added_cations_1e14_per_cm2": {"Eu": 1.81, "Li": 5.44}, "method": "Learned potentials made this structure. NEP89 quenched the two films, and PET-MAD relaxed them, and then, with every mass set to 25 u, melted the middle of the stack at 5000 K, held it at 3200 K for 4.5 ps, cooled it to 1400 K in 9 ps and then to 100 K, and relaxed it. r²SCAN in VASP at 420 eV (PAW, Γ point, dipole correction) then relaxed it for up to 12 steps, towards 0.12 eV/Å. Atoms tagged 0 stayed where the potentials put them, and those tagged 2 moved as one body. A threshold shift is the vacuum step of a blank, which is the same stack with a layer of HfO₂, less this stack's. The learned potential is poor for open 4f shells, so it melted Y in place of Eu, and only the DFT relaxation tells the two apart. There Eu is trivalent, with its 4f electrons held in the core, so their levels are left out of the gap. Our DFT code has no PAW file of Eu, Gd or Yb with 4f in the core, so VASP calculated these cells. The undoped ones are our DFT code's.", "check_against_measurements": "This method missed its check: for six elements, differences between mean shifts were 0.32 V off, where 0.25 was allowed and predicting no change gives 0.44. That supports a large change's direction, and not its size. The other quantities are unchecked. No measured shift was compared for Eu. No measured shift was compared for Li.", "limits": "There is no silicon channel, gate metal or fixed charge, and the layer was put at the interface by hand. The potentials have no explicit long-range electrostatics. PET-MAD's energies favour large dipoles more than r²SCAN's do, so it probably exaggerates differences between layers. The slab's free faces can set its gap. The melt's height is fixed by an assumed volume for each oxide, which the added thickness mostly repeats.", "note": "This is one small glass. Its step scatters from glass to glass by 0.6 to 1.2 V, depending on the layer, so only the mean of many is a prediction. A state's shares are of its weight inside VASP's PAW spheres, and another division would give other shares.", "zero_of_the_shifts": "The blank only adds HfO₂ to HfO₂, which should shift nothing, yet its vacuum step lies 0.26 ± 0.05 V from that of the stack with no layer, for an unknown cause. So the zero of these shifts is unsure by about that much, and those from the blank were mostly more negative than the measured ones.", "threshold_shift_of_all_cells_V": {"mean": -0.708, "standard_error": 0.075, "cells": 128, "mean_from_the_stack_with_no_layer": -0.443}, "r2SCAN": {"vacuum_step_hafnia_less_silica_eV": -0.747, "slab_gap_eV": 4.152, "highest_filled_state_shares": {"Si": 0.0, "O": 0.91, "Hf": 0.04, "Li": 0.01, "Eu": 0.04}, "lowest_empty_state_shares": {"Si": 0.0, "O": 0.14, "Hf": 0.86, "Li": 0.0, "Eu": 0.0}, "threshold_shift_V": 0.126, "largest_force_left_eV_per_angstrom": 0.153, "dopants": {"Eu": {"effective_coordination_number": 4.89, "oxygen_bond_angstrom": 2.25, "share_of_its_oxygens_on_Si": 0.8, "share_of_its_oxygens_on_Hf": 0.2}, "Li": {"effective_coordination_number": 3.28, "oxygen_bond_angstrom": 1.982, "share_of_its_oxygens_on_Si": 0.8, "share_of_its_oxygens_on_Hf": 0.35}}, "Si_O_Si_bridges": 39, "oxygens_on_one_Si": 18, "O_O_bonds": 0}, "structure_from_the_learned_potentials": {"cell_angstrom": [10.5, 10.5, 28.0], "elements": "Si O O Si Si O O O O Si O O O Si O Si O Si O O O O Si O Si Si Si Si O O Si O O O Si Si Si Si O O O O Si O O O Si O O O O O O O O Si O O O O O O O O O Si O Si O Si O Si O O O Hf O O Hf O Hf Hf Hf O O Hf Hf O Hf O O O Hf O Hf O O O O O Hf Hf O O Hf O Hf O O O O O O Hf Hf O O Hf O O O O O Hf O Hf O O O Hf O Hf O O O Hf Hf O O Hf O O O O Li Li O Li Li O O Eu O Li O Li Eu O", "tags": "01111010111010101101110001110011001101001000010100111111110111100010000121221121212121122221121111212221221111211112212212112222221221121211212111111111111111", "positions_angstrom": [[6.169, 8.598, 8.484], [0.862, 0.017, 11.377], [9.705, 3.176, 9.63], [4.622, 5.004, 11.702], [7.73, 2.137, 15.748], [3.147, 6.063, 6.725], [1.592, 7.04, 11.676], [7.966, 6.501, 5.982], [5.34, 8.438, 9.899], [6.984, 6.686, 11.889], [10.234, 0.441, 14.271], [3.481, 0.656, 8.145], [5.462, 4.892, 15.544], [1.668, 5.991, 7.415], [5.646, 7.601, 12.247], [1.436, 3.488, 6.116], [4.679, 3.418, 11.454], [9.95, 9.52, 13.623], [7.749, 8.847, 8.676], [9.169, 2.938, 15.393], [5.047, 1.255, 10.12], [10.033, 8.644, 9.953], [9.06, 3.06, 6.462], [9.16, 4.525, 7.106], [2.323, 1.757, 8.332], [10.141, 3.918, 11.06], [4.125, 4.493, 14.684], [1.958, 6.037, 10.44], [2.502, 4.258, 5.103], [5.231, 5.897, 5.325], [8.758, 7.827, 9.429], [0.097, 2.887, 12.186], [0.892, 1.212, 8.854], [1.892, 6.64, 8.895], [5.026, 8.889, 11.47], [0.202, 2.731, 15.934], [6.396, 6.218, 6.469], [9.95, 10.01, 10.867], [6.425, 4.864, 7.406], [9.197, 1.808, 7.495], [6.165, 5.378, 11.288], [5.918, 7.503, 7.325], [6.14, 3.351, 6.829], [2.119, 2.193, 6.78], [5.834, 2.175, 7.899], [2.932, 2.717, 9.519], [3.899, 4.96, 5.752], [7.905, 7.159, 10.64], [10.445, 3.09, 5.521], [4.702, 3.563, 6.08], [7.648, 6.563, 13.314], [3.059, 7.789, 14.07], [0.908, 4.847, 10.575], [1.379, 2.782, 14.916], [5.567, 10.177, 12.191], [3.896, 2.215, 10.764], [3.523, 5.634, 10.698], [9.162, 0.616, 9.945], [7.493, 2.953, 5.947], [4.289, 5.354, 13.25], [8.806, 4.611, 11.57], [9.134, 9.551, 12.211], [0.23, 1.455, 16.909], [9.209, 6.753, 8.313], [0.376, 6.528, 6.495], [5.028, 0.92, 8.563], [7.835, 0.813, 16.699], [9.854, 1.72, 8.978], [5.696, 10.062, 8.063], [9.309, 6.097, 6.865], [1.32, 4.409, 7.476], [2.252, 8.105, 12.69], [7.415, 10.117, 21.079], [5.935, 8.351, 15.229], [2.162, 2.381, 22.845], [5.666, 3.753, 21.37], [7.303, 3.188, 17.047], [6.971, 2.118, 14.365], [3.917, 6.336, 22.472], [2.186, 8.793, 19.315], [2.165, 3.751, 21.372], [5.837, 9.621, 16.86], [9.165, 9.003, 21.372], [5.681, 3.326, 19.248], [5.668, 5.191, 22.896], [7.614, 1.815, 18.779], [0.454, 8.027, 18.543], [7.414, 7.591, 20.888], [0.417, 6.338, 22.472], [0.412, 7.59, 20.888], [9.165, 7.632, 22.845], [5.678, 8.392, 18.987], [2.406, 9.09, 15.549], [5.667, 10.441, 22.895], [2.387, 4.748, 17.506], [9.052, 3.483, 19.128], [7.63, 8.46, 17.065], [9.293, 0.938, 19.131], [2.162, 7.631, 22.847], [2.295, 1.005, 18.779], [2.164, 9.002, 21.374], [7.417, 6.338, 22.472], [3.91, 7.59, 20.889], [3.885, 3.15, 17.308], [0.415, 1.088, 22.47], [0.415, 10.116, 21.082], [0.541, 1.954, 18.845], [7.09, 5.657, 18.218], [3.843, 8.767, 16.999], [0.39, 4.014, 17.036], [0.411, 2.34, 20.886], [3.349, 8.858, 11.683], [9.557, 6.47, 18.394], [8.937, 4.83, 17.498], [7.674, 7.528, 18.784], [9.165, 10.441, 22.896], [3.909, 2.34, 20.886], [5.62, 4.463, 17.492], [0.417, 4.867, 21.083], [2.166, 10.44, 22.896], [2.019, 3.6, 19.211], [5.663, 2.383, 22.841], [4.207, 5.736, 18.169], [3.734, 7.63, 18.716], [2.168, 5.19, 22.897], [3.916, 1.089, 22.47], [9.162, 2.383, 22.841], [3.916, 4.866, 21.082], [5.663, 7.632, 22.844], [9.166, 3.754, 21.37], [4.022, 2.948, 14.302], [7.416, 1.089, 22.468], [3.915, 10.116, 21.082], [0.795, 8.919, 16.764], [2.892, 5.059, 15.591], [5.665, 9.004, 21.371], [4.083, 1.855, 18.858], [7.411, 2.342, 20.885], [5.755, 0.713, 18.596], [7.729, 7.417, 15.13], [9.166, 5.191, 22.896], [9.197, 8.789, 19.297], [7.416, 4.868, 21.08], [1.866, 6.579, 18.109], [2.523, 10.333, 10.812], [9.708, 10.349, 16.275], [3.183, 1.35, 11.882], [4.875, 7.295, 14.054], [7.567, 4.455, 10.279], [0.99, 8.834, 13.475], [2.764, 0.255, 14.678], [5.059, 1.085, 13.804], [9.172, 8.649, 14.711], [3.08, 2.006, 15.665], [8.482, 5.762, 15.861], [8.736, 3.53, 13.238], [1.355, 1.469, 13.16], [5.109, 0.577, 15.883]]}, "structure_after_r2SCAN": {"cell_angstrom": [10.5, 10.5, 28.0], "elements": "Si O O Si Si O O O O Si O O O Si O Si O Si O O O O Si O Si Si Si Si O O Si O O O Si Si Si Si O O O O Si O O O Si O O O O O O O O Si O O O O O O O O O Si O Si O Si O Si O O O Hf O O Hf O Hf Hf Hf O O Hf Hf O Hf O O O Hf O Hf O O O O O Hf Hf O O Hf O Hf O O O O O O Hf Hf O O Hf O O O O O Hf O Hf O O O Hf O Hf O O O Hf Hf O O Hf O O O O Li Li O Li Li O O Eu O Li O Li Eu O", "tags": "01111010111010101101110001110011001101001000010100111111110111100010000121221121212121122221121111212221221111211112212212112222221221121211212111111111111111", "positions_angstrom": [[6.169, 8.598, 8.484], [0.976, -0.031, 11.232], [9.706, 3.174, 9.649], [4.713, 4.976, 11.657], [8.21, 2.006, 15.69], [3.147, 6.063, 6.725], [1.66, 7.045, 11.67], [7.966, 6.501, 5.982], [5.343, 8.355, 9.864], [7.08, 6.554, 11.84], [10.291, 0.301, 14.392], [3.481, 0.656, 8.145], [5.852, 4.801, 15.499], [1.668, 5.991, 7.415], [5.736, 7.469, 12.196], [1.436, 3.488, 6.116], [4.689, 3.394, 11.434], [10.076, 9.412, 13.634], [7.749, 8.847, 8.676], [9.601, 2.922, 15.463], [5.096, 1.249, 10.113], [10.06, 8.648, 9.898], [9.06, 3.06, 6.462], [9.16, 4.525, 7.106], [2.323, 1.757, 8.332], [10.23, 3.873, 11.085], [4.506, 4.39, 14.657], [2.007, 6.029, 10.44], [2.502, 4.258, 5.103], [5.231, 5.897, 5.325], [8.774, 7.833, 9.414], [0.203, 2.808, 12.176], [0.892, 1.212, 8.854], [1.892, 6.64, 8.895], [5.147, 8.783, 11.442], [0.677, 2.795, 15.883], [6.396, 6.218, 6.469], [10.025, 9.997, 10.827], [6.425, 4.864, 7.406], [9.197, 1.808, 7.495], [6.256, 5.282, 11.17], [5.918, 7.503, 7.325], [6.14, 3.351, 6.829], [2.119, 2.193, 6.78], [5.834, 2.175, 7.899], [2.957, 2.705, 9.518], [3.899, 4.96, 5.752], [7.984, 7.153, 10.65], [10.445, 3.09, 5.521], [4.702, 3.563, 6.08], [7.705, 6.358, 13.271], [3.182, 7.7, 14.056], [0.974, 4.821, 10.586], [1.754, 2.774, 14.758], [5.806, 10.059, 12.069], [3.924, 2.181, 10.759], [3.579, 5.638, 10.71], [9.178, 0.615, 9.961], [7.493, 2.953, 5.947], [4.52, 5.29, 13.241], [8.901, 4.566, 11.624], [9.273, 9.568, 12.219], [0.84, 1.525, 16.86], [9.209, 6.753, 8.313], [0.376, 6.528, 6.495], [5.028, 0.92, 8.563], [8.415, 0.719, 16.651], [9.854, 1.72, 8.978], [5.696, 10.062, 8.063], [9.309, 6.097, 6.865], [1.32, 4.409, 7.476], [2.376, 8.076, 12.686], [7.851, 9.823, 20.974], [6.165, 8.043, 15.214], [2.597, 2.088, 22.74], [6.101, 3.459, 21.264], [7.654, 2.998, 16.966], [7.482, 2.026, 14.284], [4.353, 6.043, 22.367], [2.58, 8.528, 19.25], [2.601, 3.458, 21.267], [6.145, 9.295, 16.819], [9.6, 8.709, 21.267], [6.094, 3.099, 19.166], [6.104, 4.898, 22.79], [8.123, 1.567, 18.654], [0.845, 7.747, 18.493], [7.85, 7.297, 20.783], [0.853, 6.044, 22.367], [0.848, 7.296, 20.782], [9.601, 7.339, 22.74], [6.07, 8.145, 18.914], [2.724, 8.984, 15.59], [6.103, 10.148, 22.79], [2.815, 4.535, 17.486], [9.437, 3.227, 18.999], [7.942, 8.234, 16.978], [9.793, 0.642, 18.976], [2.598, 7.338, 22.742], [2.867, 0.637, 18.677], [2.6, 8.708, 21.268], [7.853, 6.044, 22.366], [4.346, 7.296, 20.784], [4.323, 2.936, 17.225], [0.851, 0.795, 22.365], [0.851, 9.822, 20.976], [1.115, 1.504, 18.825], [7.486, 5.433, 18.161], [4.169, 8.57, 16.979], [0.832, 4.122, 16.873], [0.847, 2.046, 20.78], [3.488, 8.812, 11.7], [9.93, 6.252, 18.267], [9.32, 4.596, 17.388], [8.079, 7.287, 18.687], [9.601, 10.147, 22.79], [4.344, 2.046, 20.781], [6.026, 4.261, 17.426], [0.853, 4.573, 20.977], [2.602, 10.147, 22.791], [2.418, 3.252, 19.093], [6.098, 2.089, 22.736], [4.612, 5.502, 18.134], [4.12, 7.38, 18.66], [2.604, 4.896, 22.792], [4.351, 0.795, 22.365], [9.598, 2.089, 22.736], [4.351, 4.572, 20.977], [6.099, 7.339, 22.738], [9.601, 3.46, 21.264], [4.46, 2.846, 14.27], [7.852, 0.796, 22.363], [4.35, 9.822, 20.977], [1.126, 8.784, 16.783], [3.288, 4.905, 15.603], [6.1, 8.71, 21.266], [4.589, 1.62, 18.743], [7.846, 2.048, 20.78], [6.234, 0.486, 18.487], [7.961, 7.135, 15.074], [9.602, 4.898, 22.79], [9.603, 8.525, 19.217], [7.852, 4.575, 20.974], [2.285, 6.351, 18.082], [2.662, 10.237, 10.739], [10.152, 10.334, 16.361], [3.28, 1.244, 11.85], [5.032, 7.131, 14.012], [7.675, 4.189, 10.349], [1.186, 8.943, 13.408], [3.04, 0.162, 14.773], [5.511, 0.989, 13.749], [9.395, 8.322, 14.555], [3.38, 1.93, 15.558], [8.768, 5.518, 15.779], [8.893, 3.525, 13.315], [1.464, 1.284, 13.142], [5.637, 0.3, 15.786]]}, "run_times": ["melt and quench of 2 cells with the learned potential PET-MAD, 64 runs (158 atoms): 2,385 to 8,023 s each on 4 vCPUs (AMD EPYC, Intel Xeon).", "r²SCAN relaxation in VASP, 128 runs (158 atoms): 841 to 3,343 s each on 16 vCPUs (AMD EPYC, Intel Xeon).", "HSE06 single point in VASP, 4 runs (158 atoms): 1,158 to 1,667 s each on 16 vCPUs (AMD EPYC, Intel Xeon)."]}